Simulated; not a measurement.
{"molecule": "SbH3", "what": "The cross section and rate for the ionisation of antimony trihydride by electrons, with its polarisability, in the gas", "formula": "H3Sb", "about": "Each species is calculated as one molecule in vacuum, in its lowest form found. Molecules are chosen to fill series, and some have never been made.", "series": ["The ions of MH3, in the gas", "The ions of SbH2X, in the gas", "The ions of SbX3, in the gas", "The ions of SbHₙ, in the gas", "The ions of SbH₃₋ₙMeₙ, in the gas", "The ions of SbH₃₋ₙEtₙ, in the gas", "The ions of SbH₃₋ₙ(iPr)ₙ, in the gas", "The ions of SbH₃₋ₙ(tBu)ₙ, in the gas", "The ions of SbH₃₋ₙ(CF3)ₙ, in the gas", "The ions of SbH₃₋ₙ(vinyl)ₙ, in the gas", "The ions of SbH₃₋ₙ(SiH3)ₙ, in the gas", "The ions of SbH₃₋ₙ(SiMe3)ₙ, in the gas", "The ions of SbH₃₋ₙFₙ, in the gas", "The ions of SbH₃₋ₙClₙ, in the gas", "The ions of SbH₃₋ₙBrₙ, in the gas", "The ions of SbH₃₋ₙIₙ, in the gas", "The ions of SbH₃₋ₙ(NCO)ₙ, in the gas", "The ions of SbH₃₋ₙ(NH2)ₙ, in the gas", "The ions of SbH₃₋ₙ(NHMe)ₙ, in the gas", "The ions of SbH₃₋ₙ(NMe2)ₙ, in the gas", "The ions of SbH₃₋ₙ(NEtMe)ₙ, in the gas", "The ions of SbH₃₋ₙ(OMe)ₙ, in the gas", "The ions of SbH₃₋ₙ(OEt)ₙ, in the gas", "The ions of SbH₃₋ₙ(OiPr)ₙ, in the gas", "The ions of SbH₃₋ₙ(SH)ₙ, in the gas", "The ions of SbH₃₋ₙ(SMe)ₙ, in the gas"], "method": {"structure": "The lowest form found of the neutral, a singlet, from starts that the learned potential OrbMol-v2 proposed. It was relaxed in ωB97X-D3(BJ), in PySCF.", "cross_section": "The binary-encounter-Bethe (BEB) model of Kim and Rudd (Phys. Rev. A 50, 3954), a formula with no fitted constant, on the binding and kinetic energies of Hartree–Fock orbitals from PySCF 2.15.1. Those are in def2-TZVP. The level with the largest share (93%) of the orbital that ωB97X-D3(BJ)'s ion lacks is moved to ωB97M-V's vertical ionisation energy, as is any that lies above that, and the others keep Hartree–Fock's energies, which are often too deep. The rates depend strongly on those levels, so they're rougher than the peak. It's the total over all the ions that a collision gives, but leaves out excitation followed by autoionisation. Orbitals of like energies are listed together. Atoms beyond Ne have that basis uncontracted, and SBKJC core potentials, after Huo and Kim (Chem. Phys. Lett. 319, 576). Ionisation from those cores is left out.", "on_G₀W₀'s_levels": "The same sum, on ωB97X-D3(BJ)'s orbitals in that basis, with their binding energies from PySCF's G₀W₀ (density-fitted, by analytic continuation), and with no level moved. Each estimates a band of the photoelectron spectrum, without spin–orbit coupling, though beyond about 20 eV a real band often breaks up into satellites. Levels that DFT puts deeper than 40 eV only keep DFT's energies, and are marked so. A level's make-up is Löwdin's, in the free atoms' orbitals.", "dipole_and_polarisability": "ωB97M-V without its VV10 term, in PySCF, with all electrons in x2c-TZVPPall and diffuse functions. The polarisability is the electronic part alone, from the dipole in small static fields."}, "checks_against_measurements": ["On 13 measured peak cross sections of main-group molecules (etchants, CO2 and halides of Si, Ga, Ge and Sn), BEB on Hartree–Fock's levels is off by a mean of 1.54 Å² (20.6%), and it misses the limits that were set beforehand (20% in values, 50% in their differences, and 85% of those with the right sign). Its mean signed error is -9.8%, and its largest is 3.71 Å². Its differences between related molecules are 38% off, and 10 of the 11 that are clearly not zero have the right sign. On those 13, BEB on G₀W₀'s levels is off by 22.7%, and misses the limits too. On 7 more (alcohols, oxides of nitrogen and C2H2), which are too few to judge, the two are off by 12.5% and 20.6%, or 16.1% and 19.5% with a rough value for SiMe4.", "The rates, and the cross sections away from the peak, aren't checked.", "On 240 measured photoelectron bands up to 20 eV, of 50 small closed-shell molecules with no metal (matched in order), G₀W₀ is off by a mean of 0.24 eV (1.6%) and at most 1.0 eV, which passes the limit of 3% that was set beforehand. On 58 measured first bands of closed shells, many with heavy atoms, G₀W₀ is off by a mean of 0.15 eV (1.3%) and at most 0.5 eV, which passes the limit of 3% that was set beforehand. Radicals' aren't checked.", "On 16 measured polarisabilities (of hydrides, halides, three metallocenes and OsO4), ωB97M-V is off by a mean of 0.31 Å³ (3.6%), which passes the limit of 6% that was set beforehand, as do its trends. It had no case like this one, so this counts as unchecked."], "vertical_ionisation_energy_eV": {"ωB97M-V": 9.83, "PBE0-D3(BJ)": 9.82, "r²SCAN-D4": 9.83, "B2GP-PLYP-D3(BJ)": 9.79, "CCSD(T)": 9.78}, "Hartree–Fock_orbitals_[binding_eV,kinetic_eV,electrons]": [[9.7, 10.4, 2, "moved to the ionisation energy"], [12.7, 12.8, 4], [20.5, 8.0, 2]], "BEB_cross_section_Å²": {"10 eV": 0.0382, "12 eV": 0.508, "15 eV": 1.63, "20 eV": 3.25, "30 eV": 5.13, "50 eV": 6.07, "70 eV": 5.92, "100 eV": 5.37, "200 eV": 3.84, "500 eV": 2.08, "1000 eV": 1.22}, "its_peak": {"eV": 54, "Å²": 6.08}, "BEB_rate_coefficient_for_Maxwellian_electrons_m³_per_s": {"kT = 2 eV": {"value": 2.7e-16, "with_the_methods'_highest_and_lowest_ionisation_energies": [2.7e-16, 2.8e-16]}, "kT = 3 eV": {"value": 2e-15, "with_the_methods'_highest_and_lowest_ionisation_energies": [2e-15, 2.1e-15]}, "kT = 5 eV": {"value": 1.2e-14, "with_the_methods'_highest_and_lowest_ionisation_energies": [1.2e-14, 1.2e-14]}, "kT = 10 eV": {"value": 5.3e-14, "with_the_methods'_highest_and_lowest_ionisation_energies": [5.3e-14, 5.4e-14]}}, "on_G₀W₀'s_levels": {"G₀W₀_levels_[binding_eV,kinetic_eV,electrons,make-up]": [[9.9, 10.8, 2, "67% Sb 5p"], [12.4, 12.9, 4, "58% H 1s, 40% Sb 5p"], [18.7, 8.0, 2, "61% Sb 5s, 36% H 1s"]], "BEB_cross_section_Å²": {"10 eV": 0.0315, "12 eV": 0.493, "15 eV": 1.72, "20 eV": 3.43, "30 eV": 5.4, "50 eV": 6.34, "70 eV": 6.17, "100 eV": 5.58, "200 eV": 3.98, "500 eV": 2.15, "1000 eV": 1.26}, "its_peak": {"eV": 53, "Å²": 6.34}, "BEB_rate_coefficient_for_Maxwellian_electrons_m³_per_s": {"kT = 2 eV": 2.8e-16, "kT = 3 eV": 2.1e-15, "kT = 5 eV": 1.2e-14, "kT = 10 eV": 5.6e-14}, "agreement": "Its first level, at 9.86 eV, is within 1% of ωB97M-V's vertical ionisation energy without its spin–orbit shift. Its peak is 4% above that on Hartree–Fock's levels, and its rate at kT = 3 eV is 4% above theirs."}, "in_ωB97M-V": {"dipole_moment_D": 0.29, "mean_polarisability_Å³": 6.85}, "atoms_in_ωB97X-D3(BJ)_Å": "Sb 0.000 0.000 0.000; H 1.157 -0.782 -0.969; H -1.023 0.272 -1.329; H -0.769 -1.469 0.373", "run_times": ["ωB97X-D3(BJ) relaxations of a neutral species, with its vibrations, and its single points in four functionals and with spin–orbit coupling, and its ions at that structure, its Hartree–Fock orbitals and its dipole in small fields, in PySCF (4 atoms): 63 s on 4 vCPUs (AMD EPYC).", "ωB97X-D3(BJ) single points of a neutral and its cation, with the neutral's Hartree–Fock orbitals and G0W0 levels, in PySCF (4 atoms): 9 s on 4 vCPUs (AMD EPYC)."]}